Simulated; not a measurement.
{"formula": "ScMoMn", "space_group": "Imma", "property": "relaxed structure and formation energy", "method": {"name": "r²SCAN", "program": "dft", "known_error": "On magnetic metals in our tests, it missed measured formation enthalpies by 0.08 eV per atom and volumes by 2% on average. Its competing phases and elements may have used any of our builds. Put on one zero, their energies agreed within 0.13 meV per atom in nine of ten, but about one magnetic run in fifty ended in another state."}, "notes": ["A learned potential took the relaxation's first steps, and DFT finished it. No distortion of lower symmetry was looked for, except any that an order of spins or orbitals brings, so the crystal may be unstable against one.", "The hull is built from a list of measured and predicted phases of these elements, in the same method. Most of those were relaxed by a learned potential and then loosely by DFT, which in a few left the potential's cell as it was.", "In our tests the cohesive energies of 22 transition metals missed by 0.4 eV per atom on average, and a compound carries its elements' errors in proportion.", "The states at the Fermi level are averaged over about 0.1 eV.", "The formation energy is relative to hcp Sc (ferromagnetic in r²SCAN, unlike the real metal; the moments lower that metal by about 40 meV per Sc atom), bcc Mo and antiferromagnetic δ-Mn (lower in r²SCAN than its usual form).", "Our list of phases has no other structure of this formula, so none was compared.", "r²SCAN can give a metal moments that are too large, or that the real one lacks, and can choose the wrong order."], "values": {"formation_energy_eV_per_atom": -0.018, "energy_above_hull_meV_per_atom": 51, "cohesive_energy_eV_per_atom": 4.31, "band_gap_eV": 0.0, "states_at_fermi_level_per_eV_per_atom": 0.71, "unenhanced_sommerfeld_coefficient_mJ_per_K2_per_mol_of_atoms": 1.68, "density_g_per_cm3": 6.4, "volume_Å3_per_atom": 16.93, "magnetic_order": "antiferromagnetic", "kind_of_order_is_decided_in_this_method": true, "net_moment_μB_per_formula_unit": 0.0, "dimensions_of_bonding": 3, "is_polar": false, "nearest_neighbours_Å": {"Mo–Mo": 2.54, "Mo–Mn": 2.63, "Sc–Mn": 3.02}, "neighbours": {"Sc": "6 Mn (4 at 3.02 and 2 at 3.12 Å), 6 Mo (2 at 3.09 and 4 at 3.10 Å) and 4 Sc (2 at 3.16 and 2 at 3.26 Å)", "Mo": "2 Mo at 2.54 Å, 4 Mn at 2.63 Å and 6 Sc (2 at 3.09 and 4 at 3.10 Å) [icosahedron]", "Mn": "4 Mo at 2.63 Å, 2 Mn at 2.67 Å and 6 Sc (4 at 3.02 and 2 at 3.12 Å) [icosahedron]"}, "lowest_mixture_of_other_formulas": [{"formula": "ScMn2", "space_group": "Fd-3m", "share_of_atoms": 0.5, "formation_energy_eV_per_atom": -0.138, "structure_is_by_analogy": true}, {"formula": "Mo", "share_of_atoms": 0.333}, {"formula": "Sc", "share_of_atoms": 0.167}], "energy_above_that_mixture_meV_per_atom": 51}, "structure": {"cell": {"a": 5.336, "b": 5.072, "c": 7.507}, "sites": [["Sc", "4e", 0, 0.25, 0.625], ["Mo", "4a", 0, 0, 0], ["Mn", "4c", 0.25, 0.25, 0.25]], "relaxed_in": "r²SCAN", "before_relaxation": {"source": "a calculated one from the Alexandria database", "space_group": "Imma", "cell": {"a": 5.152, "b": 5.27, "c": 7.137}, "sites": [["Sc", "4e", 0, 0.25, 0.6202], ["Mo", "4a", 0, 0, 0], ["Mn", "4c", 0.25, 0.25, 0.25]]}}, "run_times": {"relaxation_and_ground_state": ["The learned potential PET-OMat, first guess at the structure, which DFT may not use (6 atoms): 9 s on 4 vCPUs (AMD EPYC).", "r²SCAN single point, 2 runs (6 atoms, spin-polarised): 18 s (108 k-points) and 31 s (7×7×7 k-mesh, light settings) on 4 vCPUs (AMD EPYC).", "r²SCAN relaxation, 4 runs (spin-polarised): from 12 s (6 atoms, 432 k-points, 6 steps) to 53 s (24 atoms, 96 k-points, 5 steps) on 16 vCPUs (AMD EPYC), summing to 1.9 min.", "r²SCAN single point, 7 runs (light settings): from 8 s (6 atoms, 7×7×7 k-mesh) to 30 s (12 atoms, 192 k-points, spin-polarised) on 4 vCPUs (AMD EPYC), summing to 2.1 min.", "r²SCAN single point, 9 runs (spin-polarised): from 12 s (12 atoms, 192 k-points, light settings) to 54 s (24 atoms, 250 k-points) on 16 vCPUs (AMD EPYC), summing to 3.4 min.", "r²SCAN single point with band energies (12 atoms, 500 k-points, bands at 205 k-points, spin-polarised): 37 s on 16 vCPUs (AMD EPYC).", "Together these used 1.8 vCPU-hours."]}}